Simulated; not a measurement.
{"property": "XPS core-level shifts at a defect", "host": "zinc-blende BAs", "formula": "BAs", "space_group": "F-43m", "defect": "Bi on a site of B", "symbol": "Bi_B(+2)", "charge": 2, "series": ["Core-level shifts of Bi in zinc-blende BAs", "Core-level shifts of the host's atoms around a guest on a site of B in zinc-blende BAs"], "method": "Every value is calculated by DFT, and not measured, in the plane-wave PAW program VASP 6.6.1. The cell has 216 sites, on a lattice from r²SCAN in our DFT code, with one mean-value k-point, a cutoff of 320 eV and the PAW files As_GW, B_GW and Bi_d. The start is the lowest state of this charge in an earlier search of many sites, shapes and spins, in r²SCAN and HSE06. Its relaxation is in the meta-GGA r²SCAN, as a closed shell. That state's bonds, charges and core levels are used to choose at most three atoms, within 5.5 Å of the defect. On that structure, r²SCAN, the screened hybrid HSE06 and the GGA PBEsol give each one's binding energy as the difference of two total energies (ΔSCF), without and with a whole core hole. Its electron leaves the cell, the valence electrons relax, and the atoms and the other core electrons are held. The hole has no spin, and there is no spin–orbit coupling. Such an energy holds a constant of the PAW file, so only its shift is given, from a reference in the same supercell. Our own code aligns each cell with the perfect one by its far atoms' core levels, and takes out the potential of a charged defect's images, as Kumagai and Oba's point charges (Phys. Rev. B 89, 195205) in the crystal's calculated static permittivity. The warm-ups start from neutral atoms' density, which in a charged cell draws a harmless warning from VASP's mixer (BRMIX).", "definitions": "A positive shift is to a higher binding energy. It's that between two peaks of one sample, with one Fermi level, in the limit of few defects. A defect that moves the Fermi level also moves all the peaks together, which isn't counted. A charged defect's own potential is counted, with no screening by free carriers or by a nearby defect of the other sign. The initial-state part is from the Kohn–Sham core level in the ground state, and the screening part is the rest, which is negative where the electrons screen the hole better than at the reference. The final state is the one that an SCF with a closed shell reached, and there are no satellites, widths or intensities. Few atoms lie beside a dilute defect, so a shift doesn't show that its peak could be seen. A small v is a vacancy.", "lab_check": "This method missed its lab check, whose mark was a mean miss of 25%. On 36 shifts of a host's atom with one or two known bonds changed, r²SCAN's mean miss was 0.63 eV, or 56% of the measured shifts' mean size (59% in HSE06 and 52% in PBEsol). Of the 34 that were measured at 0.3 eV or more, it gave 33 the right sign and 1 almost no shift, but it gave the smaller shift of Si–H in silicon the wrong sign. All are lines of O, C, Si, Ge or As, so no metal's line was checked, and none was measured at a lone defect in a bulk crystal. They are of the same bond at a surface, at an interface or in a film, where its strain, screening and charge differ. Our shift was too large in 13 of the 14 where our defect was charged (mostly O–H), and too small in 15 of the 22 where it was neutral. On 6 shifts between two forms of a guest, mostly in heavily doped or implanted samples, r²SCAN's mean miss was 2.55 eV (89%), with every sign right. Most of that miss is from two shifts in SiO₂ between forms of opposite charge, which it made about 2.5 times too large.", "known_error": "In our tests in r²SCAN, a cell about twice as large moved 35 shifts at 16 charged defects by a mean 0.02 eV (1.5% of their mean size) and at most 0.08, and 12 shifts at 6 neutral ones by a mean 0.04 eV (6%) and at most 0.15, at a deep defect in silicon. A cutoff of 600 eV with harder PAW files for the light elements moved 20 shifts by a mean 0.01 eV (0.7%). Like atoms' core levels in the perfect cells differ by up to 0.04 eV, and mostly by under 0.01, so a shift of under 0.1 eV means little. Searching 47 defects again, with three times the random moves, found a state that was over 0.1 eV lower at 5 of their 154 stable charges (3%), all in oxides.", "notes": ["With one k-point, atoms that should be alike beside a deep defect in silicon can differ in their places and shifts, and the most shifted of them is the one given. This host has shown the same error.", "Bi's PAW file holds its 5s and 5p shells frozen. It wasn't tested, but in our tests on gas molecules such files made W's and Pt's 4f shifts 31 and 4% larger than all-electron ΔSCF's in PySCF.", "This PAW file for As freezes the shallow 3d shell that holds the hole, which can put its shifts off, above all beside O or F. ", "In our test on one pair of gas molecules, the frozen core of this PAW file for B made the B 1s shift 7% larger than all-electron ΔSCF's in PySCF."], "lines": [{"line": "Bi 4f", "atom": "Bi1", "which": "the defect's own Bi", "neighbours_in_r²SCAN": "4 As at 2.51 Å", "against": "the line of Bi_B(0) in the same crystal", "note": "With the hole the lowest empty level lies only 0.12 eV in PBEsol above the highest filled one, at this k-point. So some charge may have fallen towards that hole, or another final state may lie close by, and this shift is less sure.", "shift_eV": {"r²SCAN": 1.89, "HSE06": 1.9, "PBEsol": 1.77}, "agreement_between_methods": "The three methods agree on the sign. They span 0.13 eV, or 7% of their mean size.", "parts_in_r²SCAN_eV": {"initial_state": 1.79, "screening": 0.1}, "alignment_and_images_included_in_r²SCAN_eV": 0.57, "reference_sites_in_r²SCAN": [{"neighbours": "4 As at 2.58 to 2.59 Å"}]}, {"line": "As 3d", "atom": "As5", "which": "the As whose bonds the defect changes most, or one of several such, which is on or near a site of its own, 2.5 Å from the nearest part of the defect", "neighbours_in_r²SCAN": "3 B at 2.05 Å and 1 Bi at 2.51 Å", "against": "the line of As in the perfect crystal", "note": "With the hole the lowest empty level lies only 0.15 eV in PBEsol above the highest filled one, at this k-point, and the far atoms feel only part of the charge that they do of a hole in the perfect crystal (73% in PBEsol). So some charge may have fallen towards that hole, or another final state may lie close by, and this shift is less sure.", "shift_eV": {"r²SCAN": 1.17, "HSE06": 1.22, "PBEsol": 1.12}, "agreement_between_methods": "The three methods agree on the sign. They span 0.10 eV, or 9% of their mean size.", "parts_in_r²SCAN_eV": {"initial_state": 1.36, "screening": -0.19}, "alignment_and_images_included_in_r²SCAN_eV": 0.67, "reference_sites_in_r²SCAN": [{"neighbours": "4 B at 2.07 Å"}]}, {"line": "B 1s", "atom": "B7", "which": "of the B at and around the defect, the one with the largest initial-state shift, which is on or near a site of its own, 3.5 Å from the nearest part of the defect", "neighbours_in_r²SCAN": "4 As at 2.05 to 2.08 Å", "against": "the line of B in the perfect crystal", "shift_eV": {"r²SCAN": 0.86, "HSE06": 0.88, "PBEsol": 0.84}, "agreement_between_methods": "The three methods agree on the sign. They span 0.04 eV, or 5% of their mean size.", "parts_in_r²SCAN_eV": {"initial_state": 0.89, "screening": -0.03}, "alignment_and_images_included_in_r²SCAN_eV": 0.66, "reference_sites_in_r²SCAN": [{"neighbours": "4 As at 2.07 Å"}]}], "structure_in_r²SCAN": {"shape": "One Bi lies on a 4-fold site of B, with 4 As at 2.51 Å.", "largest_force_eV_per_Å": 0.02, "triplet_above_the_closed_shell_at_this_structure_and_k_point_eV": 0.95, "nearest_and_most_shifted_atoms": {"columns": "atom, x, y and z (Å from the defect's middle), and initial-state shift (eV; As 3d, B 1s and Bi 4f) from its own site in the perfect crystal, or for one of the defect's own atoms from its reference", "rows": ["Bi1 0.000 0.000 0.000 +1.79", "As2 1.454 1.455 1.439 +1.35", "As3 -1.438 1.455 -1.454 +1.35", "As4 1.455 -1.438 -1.455 +1.35", "As5 -1.449 -1.449 1.450 +1.36", "B6 -2.460 -2.460 -0.015 +0.89", "B7 0.015 -2.460 2.461 +0.89", "B8 -2.460 0.016 2.461 +0.89", "B9 2.470 -2.458 0.004 +0.88", "B10 2.470 -0.004 2.459 +0.88", "B11 -0.004 -2.458 -2.470 +0.88", "B12 -2.459 -0.004 -2.470 +0.88", "B13 -2.459 2.471 0.004 +0.88", "B14 -0.004 2.471 2.459 +0.88", "B15 2.471 0.020 -2.471 +0.88", "B16 0.020 2.471 -2.471 +0.88"]}, "references": {"Bi_B(0)": "One Bi lies on a 4-fold site of B, with 4 As at 2.58 to 2.59 Å."}, "primitive_cell_Å": ["2.3922 -2.3922 0.0000", "-2.3922 0.0000 -2.3922", "2.3922 2.3922 0.0000"], "supercell_matrix": [[-3, 0, 3], [-3, 0, -3], [-3, -6, -3]], "nearest_image_Å": 14.4}, "run_times": ["r²SCAN relaxation in VASP, with core levels and a triplet's single point, 2 runs (216 atoms): 505 to 614 s each on 16 vCPUs (AMD EPYC).", "r²SCAN relaxation of the perfect cell in VASP, with core levels (216 atoms): 388 s on 16 vCPUs (AMD EPYC).", "r²SCAN single point in VASP, and its Bader charges in critic2 (216 atoms): 219 s on 16 vCPUs (Intel Xeon).", "r²SCAN single points without a core hole and with each, in VASP, from a semilocal warm-up, 4 runs (216 atoms): 342 to 662 s each on 16 vCPUs (AMD EPYC, Intel Xeon).", "HSE06 single point without a core hole, in VASP, from a semilocal warm-up, 3 runs (216 atoms): 762 to 969 s each on 16 vCPUs (AMD EPYC, Intel Xeon).", "HSE06 single point with a core hole, in VASP, from a semilocal warm-up, 6 runs (216 atoms): 546 to 1,297 s each on 16 vCPUs (AMD EPYC, Intel Xeon).", "PBEsol single points without a core hole and with each, in VASP, from a semilocal warm-up, 4 runs (216 atoms): 157 to 401 s each on 16 vCPUs (AMD EPYC, Intel Xeon).", "PBEsol single point without a core hole, in VASP, from a semilocal warm-up (216 atoms): 89 s on 16 vCPUs (AMD EPYC)."]}